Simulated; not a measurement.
{"formula": "La3Au4Al4", "space_group": "Immm", "property": "Mössbauer parameters", "of": {"nucleus": "197Au"}, "method": {"name": "r²SCAN", "program": "dft", "known_error": "Those of linear gold(I) were 11 to 38% too small, and those of square-planar gold(III) up to 1.9 mm/s off, most of all where the measured one is near zero."}, "notes": ["Spin–orbit coupling is left out, which can move the gradients at and beside Au. In our tests it moved some heavy elements' by next to nothing, and Bi's in Bi₂Se₃ by over half.", "Where the asymmetry is near 1, the signs and Vzz's axis say little.", "The line was fitted to shifts from −1.47 to +2.45 mm/s, so one outside that range may be further off."], "caution": "Some of these results are doubtful; see the notes after them.", "values": {"sites": {"Au1": {"isomer_shift_mm_per_s": null, "quadrupole_splitting_mm_per_s": 4.36, "Vzz_1e21_V_per_m2": 40.9, "asymmetry": 0.18, "Vzz_axis": "along a"}, "Au2": {"isomer_shift_mm_per_s": null, "quadrupole_splitting_mm_per_s": -0.45, "Vzz_1e21_V_per_m2": -3.67, "asymmetry": 0.97, "Vzz_axis": "along a"}}}, "structure": {"cell": {"a": 4.287, "b": 4.406, "c": 26.813}, "sites": [["La", "2a", 0, 0, 0], ["La", "4j", 0.5, 0, 0.3499], ["Au", "4i", 0, 0, 0.4475], ["Au", "4j", 0.5, 0, 0.1963], ["Al", "4i", 0, 0, 0.2504], ["Al", "4j", 0.5, 0, 0.1005]], "relaxed_in": "r²SCAN", "starting_structure": "a calculated one from the Alexandria database"}, "ground_state": {"method": "r²SCAN", "program": "dft", "energy_above_hull_meV_per_atom": 9, "magnetic_order": "none"}, "notes_on_the_results": {"notes": ["The parameters are for atoms at rest. Velocities are for the γ ray of 77.3 keV. The splitting has the sign of eQVzz, for the ground level's tabulated quadrupole moment Q of +547 mb (Stone, IAEA, INDC(NDS)-0833, 2021). A site's number counts its element's sites in the structure's order.", "At Au1 the isomer shift comes out as +5.45 mm/s.", "At Au2 the isomer shift comes out as +5.49 mm/s.", "At Au2, a coarser mesh of k-points changes the quadrupole splitting by 0.05 mm/s.", "By Löwdin's projections in the DFT code, Au1's d orbitals hold 9.59 electrons, and dxy + dx²−y² − (dxz + dyz)/2 − dz² is −0.04, with z along the axis of Vzz; Au2's d orbitals hold 9.51 electrons, and dxy + dx²−y² − (dxz + dyz)/2 − dz² is 0.00, with z along the axis of Vzz. These counts move charge from anions to cations, so they compare only between sites with like neighbours, and to about 0.03 electron. A positive imbalance makes Vzz more positive, but uneven p orbitals, which aren't counted, often outweigh it.", "The isomer shift is against a source in Pt, from the density at the nucleus by a straight line that is fitted to the measured shifts of 12 sites. It misses those by nearly a fifth of their range, so the shift isn't given as a value."]}, "run_times": {"this_property": ["r²SCAN single point with electric field gradients (11 atoms, 768 k-points): 94 s on 4 vCPUs (Intel Xeon).", "r²SCAN single point with electric field gradients on a coarser k-mesh as a check (11 atoms, 400 k-points): 2.0 min on 4 vCPUs (Intel Xeon).", "r²SCAN single point (11 atoms, 400 k-points): 14 s on 16 vCPUs (AMD EPYC).", "Together these used 18 vCPU-minutes."]}}